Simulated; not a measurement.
{"material": "amorphous Si₆₄N₃₁H₅ at 2.608 g/cm³", "nominal_atomic_percent": {"H": 5.0, "N": 31.0, "Si": 64.0}, "how_its_cells_were_made": "Learned potentials (NEPs) cooled 6 melts of about 106 atoms (starting temperature 3300 to 3700 K) at 7.2 to 32 K/ps, at the stated density. Of several coolings of each, the amorphous one of lowest energy was annealed by the learned potential PET-MAD. The amorphous ones were 6 from NEP89. VASP, in r²SCAN+rVV10 without spin, then relaxed each glass's atoms at 0 K. Springs hindered gas molecules from forming while it was hot. The density is an input. So fast a quench leaves far more dangling bonds than a real film has, and the composition may really crystallise or unmix.", "cell": "Number 1 of 6. One cell's values scatter about the glass's.", "atoms_in_the_cell": {"H": 5, "N": 33, "Si": 68}, "structure": {"method": "A learned potential's quench, last relaxed in r²SCAN+rVV10 by our DFT code.", "cubic_cell_side_angstrom": 11.481, "positions_angstrom": {"H": [[10.53, 5.36, 5.55], [2.55, 9.6, 4.05], [0.55, 8.1, 2.42], [2.57, 6.89, 6.16], [7.89, 2.31, 5.9]], "N": [[2.12, 3.22, 2.79], [2.79, 3.83, 7.17], [2.23, 5.95, 0.39], [3.48, 5.04, 4.36], [8.15, 5.05, 11.23], [9.23, 0.84, 2.81], [5.05, 3.3, 2.6], [1.36, 4.79, 9.53], [0.74, 5.73, 7.01], [6.04, 7.86, 8.38], [0.61, 0.85, 2.52], [4.55, 2.56, 5.05], [7.72, 10.01, 3.75], [10.52, 10.29, 4.1], [1.85, 10.34, 4.01], [5.28, 2.62, 7.75], [3.56, 6.37, 8.26], [6.26, 5.08, 4.23], [0.52, 8.04, 5.03], [7.28, 11.07, 1.22], [0.77, 5.64, 3.25], [4.16, 4.18, 9.64], [2.85, 7.6, 3.75], [5.6, 7.73, 3.33], [4.99, 6.93, 5.85], [1.1, 2.97, 0.33], [6.41, 1.08, 3.4], [10.77, 3.36, 2.56], [11.04, 5.13, 0.42], [7.91, 3.3, 2.75], [3.54, 0.9, 2.8], [6.21, 5.24, 7.72], [3.78, 2.65, 0.43]], "Si": [[3.91, 2.52, 6.68], [1.15, 4.68, 11.29], [5.78, 7.61, 0.2], [1.24, 4.13, 6.34], [3.97, 6.02, 0.92], [1.76, 7.53, 11.15], [5.15, 6.62, 7.56], [9.65, 4.35, 8.65], [6.51, 2.4, 2.27], [4.87, 4.02, 4.16], [4.71, 10.63, 10.77], [9.24, 2.82, 5.52], [10.85, 2.81, 7.24], [4.65, 4.04, 11.31], [0.72, 2.52, 2.02], [6.22, 6.79, 4.61], [1.02, 7.36, 6.53], [10.63, 11.28, 2.59], [1.18, 8.89, 8.23], [8.54, 7.32, 4.56], [4.05, 7.8, 2.41], [0.11, 5.68, 8.66], [3.02, 0.41, 7.09], [2.46, 11.17, 10.81], [1.87, 4.44, 3.97], [9.01, 8.26, 10.24], [11.37, 0.88, 8.52], [6.53, 0.25, 9.9], [3.54, 6.65, 4.98], [3.59, 2.5, 2.13], [9.04, 9.62, 4.8], [9.25, 1.96, 11.15], [3.04, 7.8, 9.19], [1.14, 7.33, 3.53], [6.94, 3.84, 10.73], [2.11, 11.34, 2.62], [4.8, 1.0, 4.12], [8.19, 2.46, 9.15], [10.7, 9.88, 0.7], [6.5, 1.42, 7.91], [8.93, 6.53, 2.38], [0.48, 9.84, 4.93], [9.05, 5.21, 5.54], [9.72, 4.28, 11.05], [8.46, 9.87, 7.14], [2.9, 4.78, 8.66], [7.68, 11.48, 2.85], [2.39, 1.98, 11.14], [9.39, 2.51, 3.23], [6.48, 10.98, 6.68], [10.88, 5.12, 2.22], [7.94, 5.62, 7.57], [5.66, 3.99, 8.77], [7.21, 1.17, 0.4], [2.12, 1.17, 9.05], [7.77, 4.85, 3.44], [11.27, 7.75, 9.76], [6.01, 9.43, 3.46], [0.88, 10.86, 7.01], [10.39, 0.07, 10.51], [5.93, 9.9, 1.18], [1.59, 9.68, 0.83], [5.11, 8.61, 9.67], [8.56, 10.49, 9.52], [7.79, 7.85, 8.2], [4.4, 10.09, 7.43], [4.82, 10.47, 5.17], [7.95, 6.74, 0.23]]}}, "density": {"method": "It's an input.", "g_per_cm3": 2.61}, "pressure": {"method": "The static pressure at that density, in r²SCAN+rVV10 by our DFT code.", "known_error": "It was within 1.5 GPa of VASP's in 19 films. It depends on the quench, and isn't a prediction of a deposited film's stress.", "gpa": 0.3}, "thermal_conductivity": {"method": "Calculated by the harmonic theory of Allen and Feldman, in r²SCAN+rVV10 without spin, by our plane-wave PAW DFT code. That relaxed the cell's atoms again at its volume, to 0.003 eV/Å, and found its force constants by perturbation theory, at 500 eV and the k-point (¼, ¼, ¼). They were interpolated to 4×4×4 wavevectors. The long-ranged forces of the Born charges are left out in this cell, where the filled and empty levels at that k-point, which may be a defect's, lie within 0.5 eV, and the levels there are smeared by 0.05 eV. A mode's diffusivity sums its couplings to the others by the heat flux, and we gave that sum's delta function a Gaussian's standard deviation of 1.3 meV, which is four spacings of the lower half of the modes. The modes have Bose–Einstein statistics, and the structure is frozen at every temperature. Anharmonicity, the long free paths of sound waves, any electrons' heat and a film's interfaces are left out.", "known_error": "It failed its check, and can read far too low. For 17 films of silicon nitride, silicon and carbon at room temperature, it gave a median 0.7 of the measured value, and 0.4 to 1.0 for eight in ten. It told them apart no better than one constant does. Hydrogenated silicon came out at a third of the measured value, and a bulk diamond-like carbon at under a tenth. Three carbon films read 0.8 to 1.5 at room temperature, and 0.4 to 0.9 at 100 K.", "cautions": ["Some of these results are doubtful; see the notes after them."], "at_300_k_w_per_m_k": 0.824, "along_x_y_and_z_at_300_k_w_per_m_k": [0.927, 0.767, 0.779], "by_temperature_w_per_m_k": {"100 K": 0.413, "150 K": 0.587, "200 K": 0.701, "250 K": 0.774, "300 K": 0.824, "400 K": 0.884, "500 K": 0.916, "600 K": 0.936}, "notes_on_the_results": {"cautions": ["In this cell, halving or doubling the Gaussian changes the value at 100 K by 15%."]}}, "run_times": ["r²SCAN+rVV10 relaxation, perturbation theory and Allen–Feldman sums in our DFT code (106 atoms): 663 s on 16 vCPUs (AMD EPYC)."]}